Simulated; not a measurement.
{"material": "amorphous Mg₀.₆Al₀.₄O₀.₇₃N₀.₃₁ on GaN", "family": "amorphous insulators on GaN and silicon carbide", "design": {"channel": "GaN", "host": "Mg", "guest": "Al", "share": 0.4, "nitrogen": 0.3}, "what": "one periodic stack of amorphous Mg₀.₆Al₀.₄O₀.₇₃N₀.₃₁ and GaN(0001), with two interfaces", "formula": "Al28Ga120Mg42H18N144O57", "method": "Quenched from the melt with the learned potential PET-MAD, and partly relaxed in r²SCAN with the channel's inner planes held. The barriers use this stack's line-up, HSE06 edges for the channel, and dielectric-dependent PBE0 edges for the vibrating glass. The channel is two mirrored halves, whose backs are capped with hydrogen and face each other across a gap.", "check_against_measurements": {"summary": "Barriers for holes were compared with 18 photoemission values from three groups, mostly of simple oxides on GaN. A change of insulator within one group's values was 0.63 eV off, against 1.03 eV for predicting no change, but among the metal oxides alone it was hardly better than predicting no change. Barriers for electrons failed the same check (1.6 eV off, no better than no change), and oxynitrides, the interface's own dipole and the other properties are unchecked.", "properties": {"barrier for holes": {"bar": "missed, with an error in a change of 0.63 eV, where 0.5 was allowed and predicting no change gives 1.03", "least_change_taken_as_resolved": "0.65 eV"}}, "failed": {"barrier for electrons": "an error in a change of 1.63 eV, against a bar of 0.50 and 1.60 for predicting no change"}}, "known_limit": "Against 12 measured cases on GaN and SiC, ten of this method's conduction edges were within about 0.8 eV, as often high as low. MgO's was about 3 eV too low, and that of an oxide of Al and Ti 1.5 eV too high. So a change in the barrier for electrons between insulators was no better than predicting none.", "caveats": ["By our own rule, a cell is partly crystallised if its cations' strongest Bragg peak is over half a perfect crystal's. Glassy ones have 0.15 to 0.4 of it, and some lie between.", "The hybrid's gaps of these glasses can miss those of real films by about 2 eV either way. Silica's is 9.9 eV against a measured 8.9 (Afanas'ev and Stesmans, 2000), and MgO's barriers on GaN are 2.3 eV for holes and 0.1 for electrons, against a measured 1.2 and 2.8 (Supardan and colleagues, 2019)."], "why_null": "On GaN, this method put the conduction edge about 3 eV too low for MgO, and 1.5 eV too high for an oxide of Al and Ti, so it gives no barrier for electrons for insulators like those.", "against_photoemission": "This very pair wasn't compared. In the check's MgO on GaN, the insulator's conduction edge over the channel's valence edge is 2.91 eV below one group's measured value, and the barrier for holes is 1.12 eV above one group's measured value. Nitrogen moves the valence edge, and this design may miss by another amount.", "quench_ps": 13.8, "partly_crystallised": false, "strongest_bragg_peak_of_the_cations": 0.403, "barriers_ev": {"electrons": null, "holes": 0.69}, "r2scan_gap_at_one_k_point_ev": 2.098, "largest_force_left_ev_angstrom": 0.041, "structure_from_learned_potential": {"lattice_angstrom": [[9.567, 5.524, 0.0], [-9.567, 5.524, 0.0], [0.0, 0.0, 47.64]], "sites_fractional": [["Ga", 0.009, 0.508, 0.5867], ["Ga", 0.1726, 0.841, 0.5909], ["Ga", 0.0061, 0.0007, 0.5869], ["Ga", 0.1718, 0.3389, 0.5855], ["Ga", 0.3379, 0.6717, 0.5899], ["Ga", 0.3398, 0.1661, 0.589], ["Ga", 0.5069, 0.5006, 0.5881], ["Ga", 0.6682, 0.8322, 0.5875], ["Ga", 0.5046, 0.0016, 0.5898], ["Ga", 0.6728, 0.3377, 0.5891], ["Ga", 0.8387, 0.6723, 0.5929], ["Ga", 0.8367, 0.1696, 0.589], ["N", 0.1737, 0.6766, 0.5752], ["N", 0.3385, 0.0016, 0.5758], ["N", 0.1735, 0.169, 0.5755], ["N", 0.3412, 0.5049, 0.5746], ["N", 0.5047, 0.837, 0.5753], ["N", 0.5038, 0.3323, 0.5755], ["N", 0.6726, 0.6678, 0.5754], ["N", 0.8375, 0.0025, 0.5759], ["N", 0.6706, 0.1693, 0.5758], ["N", 0.838, 0.506, 0.5763], ["N", 0.0044, 0.8336, 0.5756], ["N", 0.0013, 0.3353, 0.5745], ["Ga", 0.1684, 0.669, 0.5345], ["Ga", 0.3336, 0.9995, 0.5347], ["Ga", 0.168, 0.1667, 0.5341], ["Ga", 0.3352, 0.5018, 0.5341], ["Ga", 0.5001, 0.8337, 0.5345], ["Ga", 0.5004, 0.333, 0.5344], ["Ga", 0.6681, 0.6666, 0.5346], ["Ga", 0.8336, 0.0004, 0.5344], ["Ga", 0.6668, 0.1668, 0.5347], ["Ga", 0.8336, 0.5015, 0.535], ["Ga", 0.0003, 0.8318, 0.5348], ["Ga", 0.9993, 0.3333, 0.5338], ["N", 0.0, 0.5, 0.521], ["N", 0.1667, 0.8333, 0.521], ["N", 0.0, 0.0, 0.521], ["N", 0.1667, 0.3333, 0.521], ["N", 0.3333, 0.6667, 0.521], ["N", 0.3333, 0.1667, 0.521], ["N", 0.5, 0.5, 0.521], ["N", 0.6667, 0.8333, 0.521], ["N", 0.5, 0.0, 0.521], ["N", 0.6667, 0.3333, 0.521], ["N", 0.8333, 0.6667, 0.521], ["N", 0.8333, 0.1667, 0.521], ["Ga", 0.0, 0.5, 0.4799], ["Ga", 0.1667, 0.8333, 0.4799], ["Ga", 0.0, 0.0, 0.4799], ["Ga", 0.1667, 0.3333, 0.4799], ["Ga", 0.3333, 0.6667, 0.4799], ["Ga", 0.3333, 0.1667, 0.4799], ["Ga", 0.5, 0.5, 0.4799], ["Ga", 0.6667, 0.8333, 0.4799], ["Ga", 0.5, 0.0, 0.4799], ["Ga", 0.6667, 0.3333, 0.4799], ["Ga", 0.8333, 0.6667, 0.4799], ["Ga", 0.8333, 0.1667, 0.4799], ["N", 0.1667, 0.6667, 0.4665], ["N", 0.3333, 1.0, 0.4665], ["N", 0.1667, 0.1667, 0.4665], ["N", 0.3333, 0.5, 0.4665], ["N", 0.5, 0.8333, 0.4665], ["N", 0.5, 0.3333, 0.4665], ["N", 0.6667, 0.6667, 0.4665], ["N", 0.8333, 1.0, 0.4665], ["N", 0.6667, 0.1667, 0.4665], ["N", 0.8333, 0.5, 0.4665], ["N", 0.0, 0.8333, 0.4665], ["N", 1.0, 0.3333, 0.4665], ["Ga", 0.1667, 0.6667, 0.4254], ["Ga", 0.3333, 1.0, 0.4254], ["Ga", 0.1667, 0.1667, 0.4254], ["Ga", 0.3333, 0.5, 0.4254], ["Ga", 0.5, 0.8333, 0.4254], ["Ga", 0.5, 0.3333, 0.4254], ["Ga", 0.6667, 0.6667, 0.4254], ["Ga", 0.8333, 1.0, 0.4254], ["Ga", 0.6667, 0.1667, 0.4254], ["Ga", 0.8333, 0.5, 0.4254], ["Ga", 0.0, 0.8333, 0.4254], ["Ga", 1.0, 0.3333, 0.4254], ["N", 0.0, 0.5, 0.412], ["N", 0.1667, 0.8333, 0.412], ["N", 0.0, 0.0, 0.412], ["N", 0.1667, 0.3333, 0.412], ["N", 0.3333, 0.6667, 0.412], ["N", 0.3333, 0.1667, 0.412], ["N", 0.5, 0.5, 0.412], ["N", 0.6667, 0.8333, 0.412], ["N", 0.5, 0.0, 0.412], ["N", 0.6667, 0.3333, 0.412], ["N", 0.8333, 0.6667, 0.412], ["N", 0.8333, 0.1667, 0.412], ["Ga", 0.0, 0.5, 0.3709], ["Ga", 0.1667, 0.8333, 0.3709], ["Ga", 0.0, 0.0, 0.3709], ["Ga", 0.1667, 0.3333, 0.3709], ["Ga", 0.3333, 0.6667, 0.3709], ["Ga", 0.3333, 0.1667, 0.3709], ["Ga", 0.5, 0.5, 0.3709], ["Ga", 0.6667, 0.8333, 0.3709], ["Ga", 0.5, 0.0, 0.3709], ["Ga", 0.6667, 0.3333, 0.3709], ["Ga", 0.8333, 0.6667, 0.3709], ["Ga", 0.8333, 0.1667, 0.3709], ["N", 0.1667, 0.6667, 0.3574], ["N", 0.3333, 1.0, 0.3574], ["N", 0.1667, 0.1667, 0.3574], ["N", 0.3333, 0.5, 0.3574], ["N", 0.5, 0.8333, 0.3574], ["N", 0.5, 0.3333, 0.3574], ["N", 0.6667, 0.6667, 0.3574], ["N", 0.8333, 1.0, 0.3574], ["N", 0.6667, 0.1667, 0.3574], ["N", 0.8333, 0.5, 0.3574], ["N", 0.0, 0.8333, 0.3574], ["N", 1.0, 0.3333, 0.3574], ["H", 0.3333, 1.0, 0.336], ["H", 0.1667, 0.1667, 0.336], ["H", 0.3333, 0.5, 0.336], ["H", 0.5, 0.8333, 0.336], ["H", 0.6667, 0.6667, 0.336], ["H", 0.6667, 0.1667, 0.336], ["H", 0.8333, 0.5, 0.336], ["H", 0.0, 0.8333, 0.336], ["H", 1.0, 0.3333, 0.336], ["Ga", 0.003, 0.4999, 0.9961], ["Ga", 0.1673, 0.8338, 0.9982], ["Ga", 0.0033, 0.0028, 0.0036], ["Ga", 0.1662, 0.3313, 0.999], ["Ga", 0.3296, 0.6643, 0.9977], ["Ga", 0.3305, 0.1631, 0.998], ["Ga", 0.4997, 0.5002, 0.0018], ["Ga", 0.6645, 0.831, 0.0011], ["Ga", 0.4975, 0.9982, 0.0053], ["Ga", 0.6671, 0.3306, 0.0007], ["Ga", 0.8328, 0.6668, 0.9989], ["Ga", 0.8322, 0.1636, 0.9972], ["N", 0.1655, 0.6656, 0.0124], ["N", 0.3289, 0.9993, 0.0147], ["N", 0.1708, 0.1709, 0.014], ["N", 0.3312, 0.499, 0.0127], ["N", 0.4955, 0.827, 0.0142], ["N", 0.4994, 0.3317, 0.0127], ["N", 0.666, 0.6646, 0.0143], ["N", 0.8321, 0.9998, 0.0141], ["N", 0.6698, 0.1669, 0.014], ["N", 0.8353, 0.4989, 0.0123], ["N", 0.0005, 0.8319, 0.0135], ["N", 0.9994, 0.3319, 0.0116], ["Ga", 0.1664, 0.6665, 0.0535], ["Ga", 0.3311, 0.9997, 0.0549], ["Ga", 0.1683, 0.1683, 0.0547], ["Ga", 0.3325, 0.5002, 0.0542], ["Ga", 0.4989, 0.8309, 0.0549], ["Ga", 0.4997, 0.3324, 0.0542], ["Ga", 0.6674, 0.6667, 0.0549], ["Ga", 0.8328, 0.0006, 0.0547], ["Ga", 0.6687, 0.1677, 0.0549], ["Ga", 0.8347, 0.5003, 0.0536], ["Ga", 0.0004, 0.8323, 0.0544], ["Ga", 0.9997, 0.3335, 0.0533], ["N", 0.0, 0.5, 0.068], ["N", 0.1667, 0.8333, 0.068], ["N", 0.0, 0.0, 0.068], ["N", 0.1667, 0.3333, 0.068], ["N", 0.3333, 0.6667, 0.068], ["N", 0.3333, 0.1667, 0.068], ["N", 0.5, 0.5, 0.068], ["N", 0.6667, 0.8333, 0.068], ["N", 0.5, 0.0, 0.068], ["N", 0.6667, 0.3333, 0.068], ["N", 0.8333, 0.6667, 0.068], ["N", 0.8333, 0.1667, 0.068], ["Ga", 0.0, 0.5, 0.109], ["Ga", 0.1667, 0.8333, 0.109], ["Ga", 0.0, 0.0, 0.109], ["Ga", 0.1667, 0.3333, 0.109], ["Ga", 0.3333, 0.6667, 0.109], ["Ga", 0.3333, 0.1667, 0.109], ["Ga", 0.5, 0.5, 0.109], ["Ga", 0.6667, 0.8333, 0.109], ["Ga", 0.5, 0.0, 0.109], ["Ga", 0.6667, 0.3333, 0.109], ["Ga", 0.8333, 0.6667, 0.109], ["Ga", 0.8333, 0.1667, 0.109], ["N", 0.1667, 0.6667, 0.1225], ["N", 0.3333, 1.0, 0.1225], ["N", 0.1667, 0.1667, 0.1225], ["N", 0.3333, 0.5, 0.1225], ["N", 0.5, 0.8333, 0.1225], ["N", 0.5, 0.3333, 0.1225], ["N", 0.6667, 0.6667, 0.1225], ["N", 0.8333, 1.0, 0.1225], ["N", 0.6667, 0.1667, 0.1225], ["N", 0.8333, 0.5, 0.1225], ["N", 0.0, 0.8333, 0.1225], ["N", 1.0, 0.3333, 0.1225], ["Ga", 0.1667, 0.6667, 0.1635], ["Ga", 0.3333, 1.0, 0.1635], ["Ga", 0.1667, 0.1667, 0.1635], ["Ga", 0.3333, 0.5, 0.1635], ["Ga", 0.5, 0.8333, 0.1635], ["Ga", 0.5, 0.3333, 0.1635], ["Ga", 0.6667, 0.6667, 0.1635], ["Ga", 0.8333, 1.0, 0.1635], ["Ga", 0.6667, 0.1667, 0.1635], ["Ga", 0.8333, 0.5, 0.1635], ["Ga", 0.0, 0.8333, 0.1635], ["Ga", 1.0, 0.3333, 0.1635], ["N", 0.0, 0.5, 0.177], ["N", 0.1667, 0.8333, 0.177], ["N", 0.0, 0.0, 0.177], ["N", 0.1667, 0.3333, 0.177], ["N", 0.3333, 0.6667, 0.177], ["N", 0.3333, 0.1667, 0.177], ["N", 0.5, 0.5, 0.177], ["N", 0.6667, 0.8333, 0.177], ["N", 0.5, 0.0, 0.177], ["N", 0.6667, 0.3333, 0.177], ["N", 0.8333, 0.6667, 0.177], ["N", 0.8333, 0.1667, 0.177], ["Ga", 0.0, 0.5, 0.2181], ["Ga", 0.1667, 0.8333, 0.2181], ["Ga", 0.0, 0.0, 0.2181], ["Ga", 0.1667, 0.3333, 0.2181], ["Ga", 0.3333, 0.6667, 0.2181], ["Ga", 0.3333, 0.1667, 0.2181], ["Ga", 0.5, 0.5, 0.2181], ["Ga", 0.6667, 0.8333, 0.2181], ["Ga", 0.5, 0.0, 0.2181], ["Ga", 0.6667, 0.3333, 0.2181], ["Ga", 0.8333, 0.6667, 0.2181], ["Ga", 0.8333, 0.1667, 0.2181], ["N", 0.1667, 0.6667, 0.2315], ["N", 0.3333, 1.0, 0.2315], ["N", 0.1667, 0.1667, 0.2315], ["N", 0.3333, 0.5, 0.2315], ["N", 0.5, 0.8333, 0.2315], ["N", 0.5, 0.3333, 0.2315], ["N", 0.6667, 0.6667, 0.2315], ["N", 0.8333, 1.0, 0.2315], ["N", 0.6667, 0.1667, 0.2315], ["N", 0.8333, 0.5, 0.2315], ["N", 0.0, 0.8333, 0.2315], ["N", 1.0, 0.3333, 0.2315], ["H", 0.3333, 1.0, 0.2529], ["H", 0.1667, 0.1667, 0.2529], ["H", 0.3333, 0.5, 0.2529], ["H", 0.5, 0.8333, 0.2529], ["H", 0.6667, 0.6667, 0.2529], ["H", 0.6667, 0.1667, 0.2529], ["H", 0.8333, 0.5, 0.2529], ["H", 0.0, 0.8333, 0.2529], ["H", 1.0, 0.3333, 0.2529], ["N", 0.4537, 0.0185, 0.9154], ["N", 0.8459, 0.6918, 0.6329], ["O", 0.1819, 0.3396, 0.958], ["N", 0.3461, 0.8977, 0.7306], ["O", 0.6459, 0.6484, 0.9116], ["O", 0.7743, 0.952, 0.871], ["O", 0.3425, 0.159, 0.6298], ["O", 0.6649, 0.3236, 0.9603], ["Mg", 0.9475, 0.2739, 0.7957], ["O", 0.6719, 0.8251, 0.6274], ["Mg", 0.8023, 0.586, 0.7821], ["Al", 0.3371, 0.8804, 0.8918], ["O", 0.0635, 0.2782, 0.7623], ["Mg", 0.2829, 0.6026, 0.89], ["Mg", 0.1246, 0.9902, 0.8681], ["Mg", 0.6457, 0.1458, 0.9454], ["O", 0.0817, 0.6939, 0.8374], ["O", 0.5428, 0.9274, 0.6795], ["Al", 0.3457, 0.0369, 0.7575], ["Al", 0.9855, 0.9876, 0.6968], ["Al", 0.2021, 0.4426, 0.7729], ["N", 0.8255, 0.1462, 0.9566], ["Mg", 0.9528, 0.3509, 0.8653], ["O", 0.3432, 0.3607, 0.717], ["Mg", 0.5849, 0.9041, 0.8611], ["N", 0.755, 0.4883, 0.7426], ["O", 0.1725, 0.1749, 0.6636], ["O", 0.5248, 0.3398, 0.906], ["Al", 0.6952, 0.1643, 0.822], ["N", 0.3055, 0.9787, 0.8597], ["O", 0.8764, 0.4927, 0.6712], ["Al", 0.4599, 0.8104, 0.8046], ["Mg", 0.5242, 0.174, 0.6461], ["Mg", 0.4894, 0.3088, 0.7108], ["Mg", 0.3504, 0.2799, 0.8075], ["Al", 0.4096, 0.7666, 0.7391], ["O", 0.4887, 0.9954, 0.9668], ["N", 0.8199, 0.6656, 0.9593], ["Mg", 0.8289, 0.498, 0.9485], ["Mg", 0.1951, 0.2214, 0.7447], ["O", 0.7152, 0.0604, 0.7302], ["O", 0.53, 0.8592, 0.7698], ["O", 0.0054, 0.0172, 0.9647], ["Mg", 0.6931, 0.5083, 0.6505], ["O", 0.2829, 0.7701, 0.8061], ["O", 0.7617, 0.5552, 0.8212], ["Al", 0.7908, 0.83, 0.7871], ["Mg", 0.7934, 0.7978, 0.89], ["N", 0.5266, 0.6953, 0.7213], ["O", 0.8197, 0.9982, 0.7837], ["Al", 0.454, 0.5323, 0.7005], ["N", 0.6661, 0.8291, 0.9612], ["N", 0.3343, 0.6637, 0.6287], ["Mg", 0.6748, 0.9922, 0.6472], ["Mg", 0.4923, 0.6428, 0.6419], ["Mg", 0.995, 0.3247, 0.9401], ["O", 0.9897, 0.2775, 0.8998], ["N", 0.3465, 0.0906, 0.7968], ["Mg", 0.33, 0.3331, 0.6418], ["O", 0.334, 0.3888, 0.7761], ["Mg", 0.3558, 0.8247, 0.653], ["Al", 0.2707, 0.8085, 0.8426], ["O", 0.9842, 0.5846, 0.7799], ["N", 0.1699, 0.6923, 0.6791], ["O", 0.8374, 0.1711, 0.629], ["Mg", 0.6582, 0.2942, 0.7615], ["O", 0.0673, 0.3871, 0.6692], ["N", 0.5466, 0.9786, 0.8244], ["Mg", 0.9908, 0.8453, 0.9461], ["O", 0.1197, 0.9341, 0.6852], ["O", 0.0461, 0.7322, 0.7314], ["N", 0.844, 0.9587, 0.6722], ["O", 0.0377, 0.9901, 0.8316], ["N", 0.3501, 0.4752, 0.9067], ["Mg", 0.4759, 0.5901, 0.7642], ["O", 0.1698, 0.0221, 0.7526], ["Mg", 0.6778, 0.8951, 0.703], ["Al", 0.3462, 0.0028, 0.9483], ["Al", 0.4372, 0.0753, 0.8289], ["O", 0.6809, 0.3395, 0.6284], ["Mg", 0.5353, 0.0543, 0.7093], ["Al", 0.9502, 0.5487, 0.7437], ["O", 0.1375, 0.1308, 0.8957], ["O", 0.6007, 0.5155, 0.862], ["N", 0.176, 0.8397, 0.9573], ["Al", 0.1813, 0.5012, 0.6409], ["Mg", 0.9327, 0.0839, 0.8954], ["N", 0.382, 0.7769, 0.8679], ["Mg", 0.1714, 0.1636, 0.9393], ["O", 0.582, 0.2309, 0.6866], ["Mg", 0.7144, 0.6483, 0.727], ["N", 0.1303, 0.464, 0.8054], ["N", 0.3235, 0.6558, 0.956], ["O", 0.9498, 0.8206, 0.7819], ["O", 0.1646, 0.4716, 0.8618], ["Mg", 0.864, 0.0079, 0.8332], ["O", 0.1775, 0.7091, 0.9061], ["O", 0.498, 0.5095, 0.9604], ["O", 0.8826, 0.9276, 0.9209], ["O", 0.6045, 0.5118, 0.692], ["O", 0.8862, 0.8556, 0.7244], ["Mg", 0.6049, 0.6128, 0.8276], ["Al", 0.7037, 0.4345, 0.8504], ["Al", 0.335, 0.4986, 0.9442], ["O", 0.4413, 0.6404, 0.8155], ["O", 0.0079, 0.9952, 0.6266], ["Mg", 0.0097, 0.6468, 0.8778], ["Al", 0.666, 0.6721, 0.948], ["Al", 0.0132, 0.8579, 0.7467], ["Mg", 0.4828, 0.1737, 0.8848], ["N", 0.9592, 0.421, 0.7214], ["Al", 0.8387, 0.85, 0.6421], ["N", 0.7383, 0.2015, 0.7839], ["Mg", 0.9175, 0.7611, 0.8345], ["Al", 0.1074, 0.6152, 0.8055], ["Al", 0.2649, 0.488, 0.831], ["O", 0.3514, 0.4904, 0.6697], ["Mg", 0.1835, 0.3155, 0.6902], ["O", 0.0482, 0.1532, 0.7139], ["O", 0.1706, 0.346, 0.6241], ["O", 0.6741, 0.6675, 0.772], ["Mg", 0.1322, 0.9873, 0.7981], ["Mg", 0.4998, 0.3294, 0.946], ["Mg", 0.4985, 0.8407, 0.9487], ["O", 0.3028, 0.3545, 0.8393], ["N", 0.0093, 0.5065, 0.9553], ["N", 0.5952, 0.2404, 0.8427], ["O", 0.3005, 0.6047, 0.7563], ["Al", 0.0384, 0.5113, 0.6889], ["O", 0.7599, 0.8022, 0.8234], ["O", 0.8654, 0.1988, 0.8345], ["O", 0.4842, 0.1846, 0.7409], ["Al", 0.1651, 0.6731, 0.9447], ["O", 0.8544, 0.4607, 0.8698], ["Al", 0.1846, 0.8177, 0.7056], ["Al", 0.1701, 0.0209, 0.6478], ["Al", 0.6932, 0.0316, 0.7676], ["Mg", 0.9277, 0.2255, 0.7305], ["Mg", 0.2037, 0.3232, 0.8806], ["Mg", 0.861, 0.3557, 0.6422], ["Mg", 0.7649, 0.3955, 0.7037], ["Al", 0.5192, 0.4906, 0.8953], ["O", 0.5151, 0.4879, 0.6273], ["Mg", 0.0012, 0.1636, 0.6457], ["O", 0.5107, 0.0048, 0.6288], ["N", 0.3314, 0.1554, 0.9583], ["O", 0.9563, 0.7906, 0.8755], ["O", 0.0311, 0.5143, 0.6255], ["Al", 0.8344, 0.9847, 0.9515], ["O", 0.178, 0.8696, 0.6308], ["Mg", 0.0216, 0.6818, 0.6482]]}, "structure_after_r2scan": {"lattice_angstrom": [[9.567, 5.524, 0.0], [-9.567, 5.524, 0.0], [0.0, 0.0, 47.64]], "sites_fractional": [["Ga", 0.0081, 0.5076, 0.5871], ["Ga", 0.1709, 0.8404, 0.5911], ["Ga", 0.0041, 0.0002, 0.5871], ["Ga", 0.1701, 0.3386, 0.5859], ["Ga", 0.3361, 0.6712, 0.5901], ["Ga", 0.3378, 0.1655, 0.5893], ["Ga", 0.5049, 0.4995, 0.5884], ["Ga", 0.6664, 0.8315, 0.5874], ["Ga", 0.5027, 0.0008, 0.5898], ["Ga", 0.671, 0.3368, 0.5892], ["Ga", 0.837, 0.6719, 0.5931], ["Ga", 0.8348, 0.1688, 0.589], ["N", 0.1721, 0.6761, 0.5753], ["N", 0.3368, 0.0012, 0.5759], ["N", 0.1718, 0.1686, 0.5756], ["N", 0.3397, 0.5042, 0.5747], ["N", 0.5033, 0.8366, 0.5753], ["N", 0.5023, 0.3316, 0.5756], ["N", 0.6707, 0.6669, 0.5755], ["N", 0.8359, 0.0019, 0.5759], ["N", 0.6691, 0.1688, 0.5758], ["N", 0.8369, 0.5053, 0.5765], ["N", 0.0031, 0.8336, 0.5757], ["N", 1.0, 0.3349, 0.5746], ["Ga", 0.1681, 0.669, 0.5347], ["Ga", 0.3334, 0.9994, 0.5348], ["Ga", 0.1679, 0.1668, 0.5343], ["Ga", 0.3351, 0.5018, 0.5343], ["Ga", 0.4999, 0.8337, 0.5346], ["Ga", 0.5002, 0.333, 0.5345], ["Ga", 0.6679, 0.6665, 0.5347], ["Ga", 0.8335, 0.0004, 0.5344], ["Ga", 0.6666, 0.1668, 0.5348], ["Ga", 0.8336, 0.5015, 0.5352], ["Ga", 0.0002, 0.8317, 0.5349], ["Ga", 0.9992, 0.3334, 0.5339], ["N", 0.0, 0.5, 0.521], ["N", 0.1667, 0.8333, 0.521], ["N", 0.0, 0.0, 0.521], ["N", 0.1667, 0.3333, 0.521], ["N", 0.3333, 0.6667, 0.521], ["N", 0.3333, 0.1667, 0.521], ["N", 0.5, 0.5, 0.521], ["N", 0.6667, 0.8333, 0.521], ["N", 0.5, 0.0, 0.521], ["N", 0.6667, 0.3333, 0.521], ["N", 0.8333, 0.6667, 0.521], ["N", 0.8333, 0.1667, 0.521], ["Ga", 0.0, 0.5, 0.4799], ["Ga", 0.1667, 0.8333, 0.4799], ["Ga", 0.0, 0.0, 0.4799], ["Ga", 0.1667, 0.3333, 0.4799], ["Ga", 0.3333, 0.6667, 0.4799], ["Ga", 0.3333, 0.1667, 0.4799], ["Ga", 0.5, 0.5, 0.4799], ["Ga", 0.6667, 0.8333, 0.4799], ["Ga", 0.5, 0.0, 0.4799], ["Ga", 0.6667, 0.3333, 0.4799], ["Ga", 0.8333, 0.6667, 0.4799], ["Ga", 0.8333, 0.1667, 0.4799], ["N", 0.1667, 0.6667, 0.4665], ["N", 0.3333, 1.0, 0.4665], ["N", 0.1667, 0.1667, 0.4665], ["N", 0.3333, 0.5, 0.4665], ["N", 0.5, 0.8333, 0.4665], ["N", 0.5, 0.3333, 0.4665], ["N", 0.6667, 0.6667, 0.4665], ["N", 0.8333, 1.0, 0.4665], ["N", 0.6667, 0.1667, 0.4665], ["N", 0.8333, 0.5, 0.4665], ["N", 0.0, 0.8333, 0.4665], ["N", 1.0, 0.3333, 0.4665], ["Ga", 0.1667, 0.6667, 0.4254], ["Ga", 0.3333, 1.0, 0.4254], ["Ga", 0.1667, 0.1667, 0.4254], ["Ga", 0.3333, 0.5, 0.4254], ["Ga", 0.5, 0.8333, 0.4254], ["Ga", 0.5, 0.3333, 0.4254], ["Ga", 0.6667, 0.6667, 0.4254], ["Ga", 0.8333, 1.0, 0.4254], ["Ga", 0.6667, 0.1667, 0.4254], ["Ga", 0.8333, 0.5, 0.4254], ["Ga", 0.0, 0.8333, 0.4254], ["Ga", 1.0, 0.3333, 0.4254], ["N", 0.0, 0.5, 0.412], ["N", 0.1667, 0.8333, 0.412], ["N", 0.0, 0.0, 0.412], ["N", 0.1667, 0.3333, 0.412], ["N", 0.3333, 0.6667, 0.412], ["N", 0.3333, 0.1667, 0.412], ["N", 0.5, 0.5, 0.412], ["N", 0.6667, 0.8333, 0.412], ["N", 0.5, 0.0, 0.412], ["N", 0.6667, 0.3333, 0.412], ["N", 0.8333, 0.6667, 0.412], ["N", 0.8333, 0.1667, 0.412], ["Ga", 0.0, 0.5, 0.3709], ["Ga", 0.1667, 0.8333, 0.3709], ["Ga", 0.0, 0.0, 0.3709], ["Ga", 0.1667, 0.3333, 0.3709], ["Ga", 0.3333, 0.6667, 0.3709], ["Ga", 0.3333, 0.1667, 0.3709], ["Ga", 0.5, 0.5, 0.3709], ["Ga", 0.6667, 0.8333, 0.3709], ["Ga", 0.5, 0.0, 0.3709], ["Ga", 0.6667, 0.3333, 0.3709], ["Ga", 0.8333, 0.6667, 0.3709], ["Ga", 0.8333, 0.1667, 0.3709], ["N", 0.1667, 0.6667, 0.3574], ["N", 0.3333, 1.0, 0.3574], ["N", 0.1667, 0.1667, 0.3574], ["N", 0.3333, 0.5, 0.3574], ["N", 0.5, 0.8333, 0.3574], ["N", 0.5, 0.3333, 0.3574], ["N", 0.6667, 0.6667, 0.3574], ["N", 0.8333, 1.0, 0.3574], ["N", 0.6667, 0.1667, 0.3574], ["N", 0.8333, 0.5, 0.3574], ["N", 0.0, 0.8333, 0.3574], ["N", 1.0, 0.3333, 0.3574], ["H", 0.3333, 1.0, 0.336], ["H", 0.1667, 0.1667, 0.336], ["H", 0.3333, 0.5, 0.336], ["H", 0.5, 0.8333, 0.336], ["H", 0.6667, 0.6667, 0.336], ["H", 0.6667, 0.1667, 0.336], ["H", 0.8333, 0.5, 0.336], ["H", 0.0, 0.8333, 0.336], ["H", 1.0, 0.3333, 0.336], ["Ga", 1.0, 0.4983, 0.9964], ["Ga", 0.1641, 0.8327, 0.9983], ["Ga", 0.0003, 0.0015, 0.0033], ["Ga", 0.1635, 0.3302, 0.9992], ["Ga", 0.3268, 0.6635, 0.9976], ["Ga", 0.3273, 0.1613, 0.9982], ["Ga", 0.4968, 0.4992, 0.0019], ["Ga", 0.6606, 0.8296, 0.001], ["Ga", 0.4948, 0.9971, 0.0053], ["Ga", 0.6642, 0.3295, 0.0007], ["Ga", 0.83, 0.6658, 0.999], ["Ga", 0.829, 0.162, 0.9973], ["N", 0.163, 0.6646, 0.0125], ["N", 0.3264, 0.998, 0.0147], ["N", 0.1677, 0.1695, 0.014], ["N", 0.3288, 0.4983, 0.0127], ["N", 0.4927, 0.8263, 0.0143], ["N", 0.4968, 0.3309, 0.0127], ["N", 0.6633, 0.6637, 0.0143], ["N", 0.8293, 0.9982, 0.014], ["N", 0.6669, 0.1658, 0.014], ["N", 0.8326, 0.4978, 0.0123], ["N", 0.9979, 0.8313, 0.0135], ["N", 0.9968, 0.3304, 0.0117], ["Ga", 0.1662, 0.6664, 0.0535], ["Ga", 0.3308, 0.9996, 0.0549], ["Ga", 0.1679, 0.1681, 0.0547], ["Ga", 0.3321, 0.5002, 0.0542], ["Ga", 0.4985, 0.8309, 0.0549], ["Ga", 0.4994, 0.3324, 0.0542], ["Ga", 0.6671, 0.6666, 0.0548], ["Ga", 0.8324, 0.0004, 0.0546], ["Ga", 0.6684, 0.1676, 0.0548], ["Ga", 0.8344, 0.5002, 0.0536], ["Ga", 0.0001, 0.8323, 0.0544], ["Ga", 0.9994, 0.3332, 0.0533], ["N", 0.0, 0.5, 0.068], ["N", 0.1667, 0.8333, 0.068], ["N", 0.0, 0.0, 0.068], ["N", 0.1667, 0.3333, 0.068], ["N", 0.3333, 0.6667, 0.068], ["N", 0.3333, 0.1667, 0.068], ["N", 0.5, 0.5, 0.068], ["N", 0.6667, 0.8333, 0.068], ["N", 0.5, 0.0, 0.068], ["N", 0.6667, 0.3333, 0.068], ["N", 0.8333, 0.6667, 0.068], ["N", 0.8333, 0.1667, 0.068], ["Ga", 0.0, 0.5, 0.109], ["Ga", 0.1667, 0.8333, 0.109], ["Ga", 0.0, 0.0, 0.109], ["Ga", 0.1667, 0.3333, 0.109], ["Ga", 0.3333, 0.6667, 0.109], ["Ga", 0.3333, 0.1667, 0.109], ["Ga", 0.5, 0.5, 0.109], ["Ga", 0.6667, 0.8333, 0.109], ["Ga", 0.5, 0.0, 0.109], ["Ga", 0.6667, 0.3333, 0.109], ["Ga", 0.8333, 0.6667, 0.109], ["Ga", 0.8333, 0.1667, 0.109], ["N", 0.1667, 0.6667, 0.1225], ["N", 0.3333, 1.0, 0.1225], ["N", 0.1667, 0.1667, 0.1225], ["N", 0.3333, 0.5, 0.1225], ["N", 0.5, 0.8333, 0.1225], ["N", 0.5, 0.3333, 0.1225], ["N", 0.6667, 0.6667, 0.1225], ["N", 0.8333, 1.0, 0.1225], ["N", 0.6667, 0.1667, 0.1225], ["N", 0.8333, 0.5, 0.1225], ["N", 0.0, 0.8333, 0.1225], ["N", 1.0, 0.3333, 0.1225], ["Ga", 0.1667, 0.6667, 0.1635], ["Ga", 0.3333, 1.0, 0.1635], ["Ga", 0.1667, 0.1667, 0.1635], ["Ga", 0.3333, 0.5, 0.1635], ["Ga", 0.5, 0.8333, 0.1635], ["Ga", 0.5, 0.3333, 0.1635], ["Ga", 0.6667, 0.6667, 0.1635], ["Ga", 0.8333, 1.0, 0.1635], ["Ga", 0.6667, 0.1667, 0.1635], ["Ga", 0.8333, 0.5, 0.1635], ["Ga", 0.0, 0.8333, 0.1635], ["Ga", 1.0, 0.3333, 0.1635], ["N", 0.0, 0.5, 0.177], ["N", 0.1667, 0.8333, 0.177], ["N", 0.0, 0.0, 0.177], ["N", 0.1667, 0.3333, 0.177], ["N", 0.3333, 0.6667, 0.177], ["N", 0.3333, 0.1667, 0.177], ["N", 0.5, 0.5, 0.177], ["N", 0.6667, 0.8333, 0.177], ["N", 0.5, 0.0, 0.177], ["N", 0.6667, 0.3333, 0.177], ["N", 0.8333, 0.6667, 0.177], ["N", 0.8333, 0.1667, 0.177], ["Ga", 0.0, 0.5, 0.2181], ["Ga", 0.1667, 0.8333, 0.2181], ["Ga", 0.0, 0.0, 0.2181], ["Ga", 0.1667, 0.3333, 0.2181], ["Ga", 0.3333, 0.6667, 0.2181], ["Ga", 0.3333, 0.1667, 0.2181], ["Ga", 0.5, 0.5, 0.2181], ["Ga", 0.6667, 0.8333, 0.2181], ["Ga", 0.5, 0.0, 0.2181], ["Ga", 0.6667, 0.3333, 0.2181], ["Ga", 0.8333, 0.6667, 0.2181], ["Ga", 0.8333, 0.1667, 0.2181], ["N", 0.1667, 0.6667, 0.2315], ["N", 0.3333, 1.0, 0.2315], ["N", 0.1667, 0.1667, 0.2315], ["N", 0.3333, 0.5, 0.2315], ["N", 0.5, 0.8333, 0.2315], ["N", 0.5, 0.3333, 0.2315], ["N", 0.6667, 0.6667, 0.2315], ["N", 0.8333, 1.0, 0.2315], ["N", 0.6667, 0.1667, 0.2315], ["N", 0.8333, 0.5, 0.2315], ["N", 0.0, 0.8333, 0.2315], ["N", 1.0, 0.3333, 0.2315], ["H", 0.3333, 1.0, 0.2529], ["H", 0.1667, 0.1667, 0.2529], ["H", 0.3333, 0.5, 0.2529], ["H", 0.5, 0.8333, 0.2529], ["H", 0.6667, 0.6667, 0.2529], ["H", 0.6667, 0.1667, 0.2529], ["H", 0.8333, 0.5, 0.2529], ["H", 0.0, 0.8333, 0.2529], ["H", 1.0, 0.3333, 0.2529], ["N", 0.4463, 0.0116, 0.9154], ["N", 0.8424, 0.6915, 0.6331], ["O", 0.1775, 0.3373, 0.9584], ["N", 0.3355, 0.8919, 0.7308], ["O", 0.6376, 0.6406, 0.9119], ["O", 0.7617, 0.9453, 0.8711], ["O", 0.3376, 0.1577, 0.6299], ["O", 0.6601, 0.3213, 0.9604], ["Mg", 0.9361, 0.2716, 0.796], ["O", 0.6689, 0.825, 0.6272], ["Mg", 0.7895, 0.5797, 0.7821], ["Al", 0.3261, 0.8747, 0.8919], ["O", 0.053, 0.2724, 0.7628], ["Mg", 0.2716, 0.5962, 0.8904], ["Mg", 0.1136, 0.984, 0.868], ["Mg", 0.6404, 0.1433, 0.9452], ["O", 0.0687, 0.6878, 0.8376], ["O", 0.5367, 0.9273, 0.6796], ["Al", 0.3347, 0.0305, 0.7575], ["Al", 0.9763, 0.9824, 0.6972], ["Al", 0.1916, 0.4373, 0.7733], ["N", 0.8201, 0.1429, 0.9567], ["Mg", 0.9422, 0.3453, 0.8654], ["O", 0.3374, 0.3609, 0.7175], ["Mg", 0.5723, 0.8984, 0.8611], ["N", 0.7417, 0.4806, 0.7424], ["O", 0.1686, 0.173, 0.6641], ["O", 0.5146, 0.3323, 0.906], ["Al", 0.6834, 0.1585, 0.8223], ["N", 0.2945, 0.9721, 0.8599], ["O", 0.8696, 0.4888, 0.6715], ["Al", 0.4477, 0.8039, 0.8047], ["Mg", 0.5197, 0.1725, 0.6462], ["Mg", 0.4873, 0.3123, 0.7117], ["Mg", 0.3399, 0.2735, 0.8076], ["Al", 0.3996, 0.7619, 0.7394], ["O", 0.4844, 0.993, 0.9669], ["N", 0.815, 0.6637, 0.9593], ["Mg", 0.8242, 0.4957, 0.9487], ["Mg", 0.1865, 0.2168, 0.7453], ["O", 0.7058, 0.0561, 0.7306], ["O", 0.518, 0.8544, 0.77], ["O", 0.9996, 0.0137, 0.9645], ["Mg", 0.6896, 0.5071, 0.6507], ["O", 0.2709, 0.7644, 0.8065], ["O", 0.7474, 0.5463, 0.8211], ["Al", 0.7778, 0.8223, 0.7873], ["Mg", 0.7814, 0.7913, 0.89], ["N", 0.5171, 0.6932, 0.7211], ["O", 0.8059, 0.99, 0.7841], ["Al", 0.4448, 0.5312, 0.7002], ["N", 0.6592, 0.8259, 0.9611], ["N", 0.3321, 0.6631, 0.6289], ["Mg", 0.6704, 0.9905, 0.6475], ["Mg", 0.4909, 0.6427, 0.6421], ["Mg", 0.9898, 0.3213, 0.9402], ["O", 0.9802, 0.2714, 0.9], ["N", 0.3359, 0.0845, 0.7967], ["Mg", 0.3258, 0.3313, 0.6424], ["O", 0.323, 0.3819, 0.7763], ["Mg", 0.3518, 0.8226, 0.6537], ["Al", 0.2578, 0.801, 0.8429], ["O", 0.9714, 0.5777, 0.7801], ["N", 0.1638, 0.6867, 0.6795], ["O", 0.8342, 0.1701, 0.629], ["Mg", 0.644, 0.2875, 0.7623], ["O", 0.059, 0.3819, 0.6695], ["N", 0.5355, 0.9725, 0.8245], ["Mg", 0.9855, 0.843, 0.9455], ["O", 0.1107, 0.9289, 0.6852], ["O", 0.0348, 0.7251, 0.7315], ["N", 0.8357, 0.9546, 0.6726], ["O", 0.0253, 0.9832, 0.8316], ["N", 0.3411, 0.4694, 0.9069], ["Mg", 0.4644, 0.5806, 0.7629], ["O", 0.1586, 0.0146, 0.7528], ["Mg", 0.6687, 0.8922, 0.7033], ["Al", 0.3414, 0.9995, 0.9484], ["Al", 0.4255, 0.0682, 0.8288], ["O", 0.6777, 0.3381, 0.6285], ["Mg", 0.5253, 0.0506, 0.7097], ["Al", 0.9377, 0.5417, 0.744], ["O", 0.1278, 0.1246, 0.896], ["O", 0.5889, 0.5089, 0.8621], ["N", 0.1708, 0.8372, 0.9575], ["Al", 0.1805, 0.5008, 0.642], ["Mg", 0.9227, 0.0778, 0.8952], ["N", 0.3698, 0.7706, 0.8683], ["Mg", 0.1665, 0.1615, 0.9393], ["O", 0.5745, 0.2289, 0.6868], ["Mg", 0.7049, 0.6448, 0.7266], ["N", 0.1193, 0.4588, 0.8058], ["N", 0.3177, 0.6533, 0.9559], ["O", 0.9369, 0.8134, 0.7819], ["O", 0.1537, 0.4656, 0.8622], ["Mg", 0.8506, 0.0006, 0.8328], ["O", 0.1655, 0.704, 0.9064], ["O", 0.4923, 0.5068, 0.9607], ["O", 0.8725, 0.9219, 0.9208], ["O", 0.595, 0.5115, 0.6913], ["O", 0.8769, 0.8501, 0.7245], ["Mg", 0.591, 0.6057, 0.8279], ["Al", 0.6908, 0.4268, 0.8506], ["Al", 0.3294, 0.4959, 0.9444], ["O", 0.4289, 0.635, 0.8164], ["O", 0.0037, 0.9952, 0.6268], ["Mg", 0.9968, 0.6405, 0.878], ["Al", 0.6598, 0.6687, 0.9481], ["Al", 0.0023, 0.8511, 0.7469], ["Mg", 0.4738, 0.1664, 0.8845], ["N", 0.9499, 0.4154, 0.7217], ["Al", 0.8348, 0.85, 0.6422], ["N", 0.7268, 0.1964, 0.7843], ["Mg", 0.9052, 0.7536, 0.8346], ["Al", 0.0959, 0.6098, 0.8056], ["Al", 0.2539, 0.4828, 0.8313], ["O", 0.3406, 0.488, 0.6696], ["Mg", 0.1757, 0.3109, 0.6909], ["O", 0.0401, 0.1481, 0.7142], ["O", 0.1675, 0.3454, 0.6244], ["O", 0.6623, 0.6613, 0.7716], ["Mg", 0.1212, 0.9791, 0.7985], ["Mg", 0.4941, 0.3261, 0.946], ["Mg", 0.4921, 0.839, 0.9478], ["O", 0.2909, 0.3483, 0.8394], ["N", 0.0042, 0.5031, 0.9557], ["N", 0.5829, 0.233, 0.8432], ["O", 0.2906, 0.5979, 0.756], ["Al", 0.0303, 0.5064, 0.6892], ["O", 0.7474, 0.7936, 0.8235], ["O", 0.8537, 0.1929, 0.8349], ["O", 0.4724, 0.1788, 0.7408], ["Al", 0.1585, 0.6702, 0.9449], ["O", 0.8416, 0.4536, 0.8702], ["Al", 0.1753, 0.811, 0.706], ["Al", 0.1646, 0.0189, 0.648], ["Al", 0.6816, 0.0264, 0.768], ["Mg", 0.9179, 0.2194, 0.7311], ["Mg", 0.194, 0.3175, 0.8806], ["Mg", 0.8587, 0.355, 0.6423], ["Mg", 0.758, 0.3878, 0.7039], ["Al", 0.5093, 0.4835, 0.8955], ["O", 0.5103, 0.4861, 0.6276], ["Mg", 0.9992, 0.1656, 0.646], ["O", 0.5082, 0.0046, 0.6287], ["N", 0.3263, 0.1518, 0.9585], ["O", 0.9445, 0.7847, 0.8758], ["O", 0.0295, 0.5136, 0.6259], ["Al", 0.8282, 0.9812, 0.9514], ["O", 0.1738, 0.8693, 0.6309], ["Mg", 0.0183, 0.6811, 0.6486]]}, "definitions": "The barrier for holes is the channel's valence edge less the insulator's, and that for electrons is the insulator's conduction edge less the channel's. By our own rule, the glass's valence edge passes over one filled level for every 20 anions, which in oxides usually puts it 0.2 to 0.7 eV under the highest, and with nitrogen can put it further. Its conduction edge passes over up to as many empty levels that are spread over fewer than ten atoms.", "run_times": ["r²SCAN and HSE06 on the channel's crystal (4 atoms): 11 s on 16 vCPUs (Intel Xeon).", "melt, quench and vibrations of the glass with PET-MAD, 6 runs (133 atoms): 1,603 to 4,838 s each on 4 vCPUs (AMD EPYC, Intel Xeon).", "r²SCAN relaxation of the glass in the DFT code, 6 runs (133 atoms): 153 to 515 s each on 16 vCPUs (Intel Xeon).", "levels of the glass in the DFT code, once with HSE06 and twice with dielectric-dependent PBE0, 6 runs (133 atoms): 308 to 2,222 s each on 16 vCPUs (Intel Xeon).", "melt and quench of the insulator on the channel with PET-MAD, 10 runs (319 atoms): 1,259 to 1,819 s each on 16 vCPUs (AMD EPYC, Intel Xeon).", "r²SCAN relaxation of the stack in the DFT code, 10 runs (409 atoms): 436 to 784 s each on 16 vCPUs (Intel Xeon)."]}